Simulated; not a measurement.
{"title": "Selective deposition: H₂ [hydrogen] on what RuCpEt(CO)₂ [dicarbonyl(cyclopentadienyl)(ethyl)ruthenium] leaves on β-Si₃N₄(0001) with 6.0 OH and 6.0 NH per nm²", "notation": "A star marks what is bound to the surface. Cp is cyclopentadienyl, Et is ethyl and CO is carbonyl. Where an atom is called the face's, it may be the fragment's.", "series": [{"series": "Selective deposition: H₂ [hydrogen] on what RuCpEt(CO)₂ [dicarbonyl(cyclopentadienyl)(ethyl)ruthenium] leaves on each surface", "what_changes": "the surface"}, {"series": "Selective deposition: H₂ [hydrogen] on what each precursor leaves on β-Si₃N₄(0001) with 6.0 OH and 6.0 NH per nm²", "what_changes": "the precursor"}, {"series": "Selective deposition: each co-reactant on what RuCpEt(CO)₂ [dicarbonyl(cyclopentadienyl)(ethyl)ruthenium] leaves on β-Si₃N₄(0001) with 6.0 OH and 6.0 NH per nm²", "what_changes": "the co-reactant"}], "method": {"slab": "The slab was cut from the bulk crystal, with five atomic planes. Its lowest layers are held at the bulk's places, and their cut bonds are capped with H. Its top was annealed with the learned potential PET-MAD-S 1.6, and r²SCAN+rVV10 then chose among several forms. It carries the product of the fastest first reaction that was found, O–H* + RuCpEt(CO)₂ → O–Ru(C₅H₅)(CO)₂* + C₂H₆. For this record DFT relaxed all but the 60 held atoms of the slab's 164 (RuSi₄₅C₇H₄₀N₆₀O₁₁), in a periodic cell of 13.16 by 13.16 Å at 120° (1.50 nm²) that is 27.5 Å high.", "dft": "Plane-wave PAW DFT, with a cutoff of 540 eV (around which the plane waves fade out), the Γ point alone, Gaussian smearing of 0.01 eV and a dipole correction. Each gas is one molecule in a box, at the same cutoff. Structures were converged on r²SCAN+rVV10's own forces, to 0.03 eV/Å unless a doubt says otherwise, by our optimiser, in which a learned potential only chooses the next point. Each energy is then a single point with a search for lower electronic states, magnetic ones included. The values in HSE06-D3(BJ), optB88-vdW, rev-vdW-DF2 and ωB97M-V are such single points on r²SCAN+rVV10's structures, and not those methods' own minima or saddles.", "search_for_poses": "The bound state is the lowest unreacted one that the searches for reactions met, so only places near the reacting sites were tried.", "search_for_reactions": "The sorts of reaction were chosen by rule, from the molecule's groups and the face's sites. Each was searched with the potential PET-MAD (PET-MAD-S 1.6, learned from r²SCAN without spin), with D3(BJ) added, from many docked starts at a few sites of each kind, by climbing from half-made bonds and by driving them. A second search with a learned potential proposed further paths. DFT followed the likeliest paths of the likeliest sorts, going by their tops and by how firmly their products are held. A product is its own path's, and a lower one may lie at another site. A saddle has a negative curvature in DFT, and was followed down on both sides. No barrier was searched for between the gas, the bound state and a path's own start. A lower path, or another reaction altogether, may exist.", "warnings": "The optimiser's points go through the program's interface for dynamics, which can warn of a trajectory's energy whenever the search jumps to an unrelated structure. A real change of electronic state at a given structure shows against its single point, and is then listed as a doubt.", "states": "All of these are r²SCAN+rVV10's, unless a key names another method. An atom's number is its place in the cell, and a bonded neighbour is any atom within about 1.3 times the sum of the covalent radii, which at a saddle can be a mere contact. Energies count from the surface before the step, with any arriving gas far away. An imaginary wavenumber is from DFT's curvature along a direction that the optimiser's model gave, so its size is a lower limit. A slab's gap and edges are those of the whole thin slab at its k-points, surface states and underside included, so they aren't the material's own. Where a molecule has no bound empty level, its LUMO is a state of its box. The dipole is the whole cell's, and is positive where its positive end is on top. Lists of vibrations hold the other atoms still, and so can give a smaller imaginary one. Positions are those of the molecule and the atoms that hold it, with the vacuum along +z."}, "known_errors": ["This method's transition states missed our check against measurements: r²SCAN+rVV10 put 18 of 19, mostly of small molecules on silicon and metals, lower against the gas than experiments do, and was off by 0.38 eV on average (76% of their mean size, or 3.7 decades in a rate at 250 °C), and rev-vdW-DF2 by 0.30 eV (59%). A second check judged r²SCAN+rVV10's mean errors by pass marks that we fixed beforehand. Its measurements are mostly of small molecules, and its desorptions mostly of weakly bound ones, near 200 K. The 55 free-energy barriers to desorption from metals were 22% off, mostly too high, which passes, but is no better than guessing one value for all (rev-vdW-DF2 was 30% off, mostly too low, and misses). Without Au and Ag r²SCAN+rVV10's error is 32%, which would miss. The 31 on bare oxides and graphite were 18% off, which passes (rev-vdW-DF2 was 29% off, and misses). The 20 prefactors of desorption were 1.5 decades off, mostly too high, which only just passes, but is no better than guessing one value for all. The 16 free-energy barriers to a first reaction on metals were 26% off, mostly too low, which misses (rev-vdW-DF2 was 26% off, mostly too low, and misses). The 14 free-energy barriers to a layer's decomposition on metals were 51% off, mostly too high, which misses, and is no better than guessing one value for all (rev-vdW-DF2 was 50% off, and misses). The worst was four times too high, in a perfect layer that left its fragments no free site, and 3 more layers gave no value. The 10 chances that a precursor reacts at a collision were 4.2 decades off, too high in 8, which misses, and is no better than guessing one value for all (rev-vdW-DF2 was 4.0 decades off, too high in 8, and misses). About half of those references are our estimates from the dose that saturates a face, whereas the calculation is for its best site. The 12 chances that H₂ or CH₄ reacts at a collision with a metal were 1.6 decades off, too high in 12, which passes (rev-vdW-DF2 was 1.0 decades off, too high in 10, and passes). The 43 full layers' densities were 27% off, which misses. On metals the outcome was right for 42 of 43 molecules that react on heating, and 18 of 27 that leave whole, which misses. Another 5 of its slowest cases hadn't ended. No rate was checked for a precursor of Mo, Ru or Hf, on a native oxide, or for any precursor on a layer.", "In r²SCAN+rVV10, 39 bound states moved by 0.02 eV on average (1% of the binding), and by 0.2 eV at most. The tops of 34 fastest reactions moved by 0.11 eV (11% of the barrier): four were lower by 0.1 to 0.5 eV, and three were higher, the worst by 0.8 and 1.2 eV. Once a slower reaction's top fell by 0.5 eV, which made it the fastest. Both searches share their potentials and their rules for sites, so they can miss the same path.", "Outside the rates, energies are electronic ones, extrapolated to no smearing, with no zero-point, thermal or entropy terms and no spin–orbit coupling. They hold for this slab and coverage, and the slab's size wasn't varied for this case.", "The face is one ideal slab, without steps, defects or impurities other than any that its description names, and it carries one such molecule in each cell.", "These are calculated steps on ideal slabs, and no forecast of whether or where a film grows, even where the methods agree. A rule that we built on such steps called 22 of 50 published cases of selective deposition rightly (44%), where always saying “no selectivity” gets 25.", "The hydroxylated Si₃N₄ slab isn't in its lowest form. The values here count from the slab as it was prepared, unless they say otherwise."], "doubts": ["Some of these results are doubtful; see the notes after them."], "binding": {"value": {"quantity": "adsorption energy, which is negative where it binds. With its sign turned it's the barrier to desorption, if none lies in the way of adsorption", "eV": {"r²SCAN+rVV10": -0.08, "HSE06-D3(BJ)": -0.1, "optB88-vdW": -0.11, "rev-vdW-DF2": -0.08, "ωB97M-V": -0.1}, "agreement": "The slab's 5 methods with dispersion agree on the sign, and span 0.03 eV, about a value near zero."}, "held_by": "no bond or hydrogen bond, going by distances", "shortest_distances_Å": {"its H to the face's O": 2.7}, "states": {"the surface alone": {"bonded_neighbours_Å": {"O139": "H142 0.98, Si89 1.63", "H149": "O146 0.98"}, "bader_charges_e": {"O139": -1.47, "H149": 0.61}, "gap_eV": {"r²SCAN+rVV10": 2.98, "HSE06-D3(BJ)": 4.16}, "band_edges_from_the_vacuum_eV": {"r²SCAN+rVV10": {"highest_filled": -5.49, "lowest_empty": -2.5}, "HSE06-D3(BJ)": {"highest_filled": -6.1, "lowest_empty": -1.94}}, "dipole_e_Å": -0.28}, "the free molecule": {"bonded_neighbours_Å": {"H165": "H166 0.74", "H166": "H165 0.74"}, "bader_charges_e": {"H165": 0.0, "H166": 0.0}, "homo_lumo_gap_eV": {"r²SCAN+rVV10": 10.91, "HSE06-D3(BJ)": 11.49}}, "the bound molecule": {"bonded_neighbours_Å": {"O139": "H142 0.97, Si89 1.63", "H149": "O146 0.97", "H165": "H166 0.74", "H166": "H165 0.74"}, "bader_charges_e": {"O139": -1.47, "H149": 0.61, "H165": 0.02, "H166": -0.02, "sum over the atoms from the gas": 0.0}, "gap_eV": {"r²SCAN+rVV10": 2.99, "HSE06-D3(BJ)": 4.17}, "dipole_e_Å": -0.29}}, "vibrations": {"method": "r²SCAN+rVV10, harmonic, with imaginary wavenumbers written as negative", "moving_atoms": "H2", "zero_point_energy_less_the_reactants_eV": 0.06, "wavenumbers_per_cm": [4376, 338, 251, 171, 131, 83]}, "positions_Å": "Si89 -2.69 0.22 13.01; O139 -2.22 1.09 14.31; H142 -1.32 1.43 14.19; O146 0.19 -2.44 14.34; H149 -0.54 -1.80 14.25; H165 -1.87 -0.80 16.21; H166 -1.59 -1.44 16.46"}, "reactions": [{"sort": "scission of its H–H bond across the fragment's bond to the face", "equation": "Ru(C₅H₅)(CO)₂* + H₂ → RuH(C₅H₅)(CO)₂* + H*, with that H on an atom that held the fragment", "reacting_bonds": {"where_the_path's_search_began": "with its hydrogen going to an O atom bonded to one Ru and one Si", "bonds_to_form": ["H166–O133", "Ru150–H165"], "bonds_to_break": ["H165–H166"], "bonds_free_to_break_or_stay": ["Ru150–O133"]}, "outcome": "One saddle was found on the path. The product has a lower form, which a learned potential found and DFT relaxed, and the way to it wasn't calculated. The reaction energy is that form's.", "values": [{"quantity": "barrier, from the bound molecule to the highest saddle", "eV": {"r²SCAN+rVV10": 1.45, "HSE06-D3(BJ)": 1.48, "optB88-vdW": 1.44, "rev-vdW-DF2": 1.42, "ωB97M-V": 1.46}, "agreement": "The slab's 5 methods with dispersion span 0.06 eV, or 4% of r²SCAN+rVV10's value."}, {"quantity": "energy of the highest saddle, from the reactants apart", "eV": {"r²SCAN+rVV10": 1.37, "HSE06-D3(BJ)": 1.39, "optB88-vdW": 1.33, "rev-vdW-DF2": 1.34, "ωB97M-V": 1.36}, "agreement": "The slab's 5 methods with dispersion agree on the sign, and span 0.06 eV, or 4% of r²SCAN+rVV10's value."}, {"quantity": "reaction energy with all the products on the surface, from the reactants apart", "eV": {"HSE06-D3(BJ)": -0.84, "optB88-vdW": -0.55, "rev-vdW-DF2": -0.59, "ωB97M-V": -0.87}}], "states": [{"state": "the path's start", "is": "a minimum", "energy_eV": -0.08, "lengths_Å": {"H166–O133": 5.14, "Ru150–H165": 4.64, "H165–H166": 0.74, "Ru150–O133": 2.07}, "bonded_neighbours_Å": {"O133": "Si85 1.60, Ru150 2.07", "Ru150": "C161 1.86, C163 1.87, C152 2.20, C151 2.20, C155 2.28, C153 2.28, C154 2.32, O133 2.07", "H165": "H166 0.74", "H166": "H165 0.74"}, "bader_charges_e": {"O133": -1.47, "Ru150": 1.04, "H165": 0.02, "H166": -0.02, "sum over the atoms from the gas": 0.0}, "gap_eV": {"r²SCAN+rVV10": 2.99, "HSE06-D3(BJ)": 4.17}, "dipole_e_Å": -0.29}, {"state": "the saddle", "is": "a saddle", "energy_eV": 1.37, "lengths_Å": {"H166–O133": 1.95, "Ru150–H165": 2.26, "H165–H166": 0.77, "Ru150–O133": 2.59}, "angles_deg": {"H165–H166–O133": 159, "Ru150–O133–H166": 57, "H166–H165–Ru150": 77, "O133–Ru150–H165": 67}, "imaginary_wavenumber_per_cm": 356, "bonded_neighbours_Å": {"O133": "Si85 1.59", "Ru150": "C161 1.85, C163 1.90, C152 2.16, C151 2.22, C155 2.28, C153 2.31, C154 2.34", "H165": "H166 0.77", "H166": "H165 0.77"}, "bader_charges_e": {"O133": -1.56, "Ru150": 0.97, "H165": -0.05, "H166": 0.07, "sum over the atoms from the gas": 0.02}, "gap_eV": {"r²SCAN+rVV10": 1.79, "HSE06-D3(BJ)": 2.91}, "dipole_e_Å": -0.08}, {"state": "the path's end", "is": "a minimum", "energy_eV": -0.58, "lengths_Å": {"H166–O133": 0.97, "Ru150–H165": 1.6, "H165–H166": 1.84, "Ru150–O133": 3.5}, "bonded_neighbours_Å": {"O133": "H166 0.97, Si85 1.63", "Ru150": "H165 1.60, C161 1.86, C163 1.86, C151 2.27, C154 2.27, C155 2.28, C153 2.28, C152 2.29", "H165": "Ru150 1.60", "H166": "O133 0.97"}, "bader_charges_e": {"O133": -1.49, "Ru150": 0.76, "H165": -0.17, "H166": 0.62, "sum over the atoms from the gas": 0.44}, "gap_eV": {"r²SCAN+rVV10": 4.21, "HSE06-D3(BJ)": 5.02}, "dipole_e_Å": -0.82}, {"state": "the settled product", "bonded_neighbours_Å": {"O133": "H166 0.97, Si85 1.64", "Ru150": "H165 1.61, C163 1.86, C161 1.87, C153 2.27, C154 2.27, C152 2.27, C151 2.27, C155 2.28", "H165": "Ru150 1.61", "H166": "O133 0.97"}, "bader_charges_e": {"O133": -1.47, "Ru150": 0.78, "H165": -0.21, "H166": 0.6}, "gap_eV": {"r²SCAN+rVV10": 3.9, "HSE06-D3(BJ)": 5.0}, "dipole_e_Å": -0.38}], "vibrations_at_its_top": {"method": "r²SCAN+rVV10, harmonic, with imaginary wavenumbers written as negative", "moving_atoms": "C2H2O2Ru", "zero_point_energy_less_the_reactants_eV": 0.09, "wavenumbers_per_cm": [3908, 2051, 1648, 823, 812, 598, 576, 539, 521, 501, 473, 403, 343, 278, 267, 234, 198, 159, 74, 63, -390]}, "positions_Å": {"the saddle": "Si85 1.56 2.18 13.06; O133 2.12 1.32 14.28; Ru150 2.21 0.99 16.85; C151 3.21 -0.61 18.01; C152 3.97 0.62 18.03; C153 4.51 0.81 16.71; C154 4.00 -0.19 15.89; C155 3.17 -1.07 16.68; C161 0.93 1.12 18.17; C163 2.20 2.88 16.63; H165 0.29 0.25 15.92; H166 0.67 0.54 15.31", "the settled product": "Si85 1.55 2.23 13.02; O133 2.13 1.46 14.34; Ru150 0.22 -0.15 16.89; H165 0.16 -0.14 15.29; H166 1.58 0.76 14.72"}, "notes_on_the_results": {"doubts": ["At its path's end the fragment's metal has lost its last bond to the face, which the equation doesn't show."]}}, {"sort": "transfer of its hydrogen to the fragment's C₅H₅", "equation": "Ru(C₅H₅)(CO)₂* + H₂ → RuH(CO)₂* + CpH", "reacting_bonds": {"where_the_path's_search_began": "at the grafted Ru, with the molecule's hydrogen going straight to the C₅H₅", "bonds_to_form": ["H166–C151", "Ru150–H165"], "bonds_to_break": ["H165–H166"], "bonds_free_to_break_or_stay": ["Ru150–C151", "Ru150–C152", "Ru150–C153", "Ru150–C154", "Ru150–C155"]}, "outcome": "4 saddles were found on the path. Another proposed path has a saddle 1.00 eV lower in r²SCAN+rVV10, but was passed over, as its product was poorer or its other stages higher or not found. The product has a lower form, which a learned potential found and DFT relaxed, and the way to it wasn't calculated.", "values": [{"quantity": "barrier, from the bound molecule to the highest saddle", "eV": {"r²SCAN+rVV10": 1.92, "HSE06-D3(BJ)": 2.05, "optB88-vdW": 2.0, "rev-vdW-DF2": 2.01, "ωB97M-V": 2.3}, "agreement": "The slab's 5 methods with dispersion span 0.38 eV, or 20% of r²SCAN+rVV10's value."}, {"quantity": "energy of the highest saddle, from the reactants apart", "eV": {"r²SCAN+rVV10": 1.84, "HSE06-D3(BJ)": 1.95, "optB88-vdW": 1.9, "rev-vdW-DF2": 1.93, "ωB97M-V": 2.2}, "agreement": "The slab's 5 methods with dispersion agree on the sign, and span 0.36 eV, or 20% of r²SCAN+rVV10's value."}, {"quantity": "reaction energy with all the products on the surface, from the reactants apart", "eV": {"r²SCAN+rVV10": 0.21, "HSE06-D3(BJ)": 0.24, "optB88-vdW": 0.25, "rev-vdW-DF2": 0.32, "ωB97M-V": 0.25}, "agreement": "The slab's 5 methods with dispersion agree on the sign, and span 0.11 eV, or 52% of r²SCAN+rVV10's value."}, {"quantity": "reaction energy with the by-product in the gas, from the reactants apart", "eV": {"r²SCAN+rVV10": 1.62, "HSE06-D3(BJ)": 1.48, "optB88-vdW": 1.62, "rev-vdW-DF2": 1.57, "ωB97M-V": 1.67}, "agreement": "The slab's 5 methods with dispersion agree on the sign, and span 0.19 eV, or 12% of r²SCAN+rVV10's value."}, {"quantity": "the same, with the product in its settled form", "eV": {"r²SCAN+rVV10": 1.18, "HSE06-D3(BJ)": 1.16, "optB88-vdW": 1.26, "rev-vdW-DF2": 1.21, "ωB97M-V": 1.2}, "agreement": "The slab's 5 methods with dispersion agree on the sign, and span 0.10 eV, or 8% of r²SCAN+rVV10's value."}, {"quantity": "desorption energy of the by-product, which includes the surface's relaxation afterwards, with no barrier searched for", "eV": {"r²SCAN+rVV10": 1.41, "HSE06-D3(BJ)": 1.24, "optB88-vdW": 1.37, "rev-vdW-DF2": 1.25, "ωB97M-V": 1.42}, "agreement": "The slab's 5 methods with dispersion agree on the sign, and span 0.18 eV, or 13% of r²SCAN+rVV10's value."}], "notes": ["HSE06-D3(BJ)'s values are less sure, since the program warned of saddle 1, the path's end and the settled product (dispersion reference change)."], "states": [{"state": "saddle 4", "is": "a saddle", "energy_eV": 1.84, "lengths_Å": {"H166–C151": 1.44, "Ru150–H165": 1.64, "H165–H166": 1.15, "Ru150–C151": 2.93, "Ru150–C152": 3.5, "Ru150–C153": 3.29, "Ru150–C154": 2.6, "Ru150–C155": 2.34}, "angles_deg": {"H165–H166–C151": 159, "Ru150–C151–H166": 34, "H166–H165–Ru150": 84, "C151–Ru150–H165": 60, "C152–Ru150–H165": 51, "C153–Ru150–H165": 65, "C154–Ru150–H165": 89, "C155–Ru150–H165": 89}, "imaginary_wavenumber_per_cm": 1069, "bonded_neighbours_Å": {"Ru150": "H165 1.64, H166 1.92, C161 1.81, C163 1.86, C155 2.34, O133 2.07", "C151": "H156 1.08, C152 1.42, C155 1.47", "C152": "H157 1.08, C153 1.39, C151 1.42", "C153": "H158 1.08, C152 1.39, C154 1.42", "C154": "H159 1.08, C155 1.40, C153 1.42", "C155": "H160 1.08, C154 1.40, C151 1.47, Ru150 2.34", "H165": "Ru150 1.64", "H166": "Ru150 1.92"}, "bader_charges_e": {"Ru150": 1.0, "C151": -0.14, "C152": -0.02, "C153": -0.03, "C154": -0.1, "C155": -0.17, "H165": -0.16, "H166": 0.19}, "gap_eV": {"r²SCAN+rVV10": 1.91, "HSE06-D3(BJ)": 2.96}, "dipole_e_Å": -0.38}, {"state": "the path's end", "is": "a minimum", "energy_eV": 0.21, "lengths_Å": {"H166–C151": 1.09, "Ru150–H165": 1.55, "H165–H166": 4.3, "Ru150–C151": 3.34, "Ru150–C152": 3.73, "Ru150–C153": 3.3, "Ru150–C154": 2.4, "Ru150–C155": 2.35}, "bonded_neighbours_Å": {"Ru150": "H165 1.55, C161 1.84, C163 1.88, C155 2.35, C154 2.40, O133 2.04", "C151": "H166 1.09, H156 1.10, C152 1.49, C155 1.50", "C152": "H157 1.08, C153 1.35, C151 1.49", "C153": "H158 1.08, C152 1.35, C154 1.46", "C154": "H159 1.08, C155 1.38, C153 1.46, Ru150 2.40", "C155": "H160 1.08, C154 1.38, C151 1.50, Ru150 2.35", "H165": "Ru150 1.55", "H166": "C151 1.09"}, "bader_charges_e": {"Ru150": 0.92, "C151": 0.02, "C152": -0.03, "C153": -0.02, "C154": -0.07, "C155": -0.13, "H165": -0.04, "H166": 0.04}, "gap_eV": {"r²SCAN+rVV10": 2.4, "HSE06-D3(BJ)": 3.39}, "dipole_e_Å": -0.63}, {"state": "the surface after the step", "is": "a minimum", "lengths_Å": {"Ru150–H165": 1.55}, "bonded_neighbours_Å": {"Ru150": "H165 1.55, C163 1.80, C161 1.85, O133 1.95", "H165": "Ru150 1.55"}, "bader_charges_e": {"Ru150": 0.92, "H165": -0.04}, "gap_eV": {"r²SCAN+rVV10": 2.41, "HSE06-D3(BJ)": 3.47}, "band_edges_from_the_vacuum_eV": {"r²SCAN+rVV10": {"highest_filled": -6.3, "lowest_empty": -3.89}, "HSE06-D3(BJ)": {"highest_filled": -6.86, "lowest_empty": -3.39}}, "dipole_e_Å": -0.95}, {"state": "the settled product", "bonded_neighbours_Å": {"Ru150": "H165 1.54, C161 1.83, C163 1.85, O133 2.09, N94 2.35", "H165": "Ru150 1.54"}, "bader_charges_e": {"Ru150": 0.92, "H165": -0.04}, "gap_eV": {"r²SCAN+rVV10": 3.26, "HSE06-D3(BJ)": 4.27}, "dipole_e_Å": -1.32}]}], "rates": {"about": "Rates are by transition-state theory, from each named method's energies on r²SCAN+rVV10's structures, with a value for each temperature. The spread is the range of the methods' logarithms. rev-vdW-DF2 and optB88-vdW are close kin, so their agreement shows little. Gases are ideal, with their translation, rigid rotation, symmetry number and spin. Calculated vibrations are r²SCAN+rVV10's harmonic ones, of the whole molecule and of the surface's light atoms that it engages. A small imaginary one counts as real, and any under 50 cm⁻¹ is raised to that. Estimated vibrations come from a rule of ours, which turns a gas's rigid motions into soft vibrations and is fitted to calculated ones, so their prefactors are only typical ones. On 919 calculated states, most of them outside that fit, it misses the free energy's thermal part by 12% on average (about 13-fold in a rate at 280 °C), and by far more with bulky ligands, so it's shifted to match a like calculated state where there is one. Where H₂ meets a precursor's fragment, the estimate for a top or an added product is instead the median of the like calculated ones, which misses those by 7% on average. Every site is taken to cover 0.2 nm², to match the calculated one, to ignore its neighbours and to trap each molecule that strikes it while it's empty. Desorption follows from that by detailed balance. “At once” marks a constant over kT/h, about 10¹³ s⁻¹, where this theory fails and no spread is given. A reaction's rate is how fast an unreacted site is converted for good, if that were its only reaction. A product can fall back until its by-product leaves, or until a further step uses it up, which is assumed to take a second. Only the time that a site spends unreacted is counted, so a rate can exceed that step's. The rate includes the wait for a molecule, so it can't exceed the collisions, and methods that all reach that limit may still differ on the barrier. Tunnelling, other conformers and a weakly bound molecule's free gliding are left out, so the spread isn't the whole error. These are single steps on an ideal face, and not rates of growth.", "celsius": [150, 250, 350, 450], "gas_pressure_Pa": 10, "log10_collisions_with_a_site_per_second": [5.3, 5.2, 5.2, 5.1], "the_whole_molecule": {"vibrations": "calculated", "entropy_of_adsorption_J_per_mol_K_at_250_C_and_1_bar": -74, "desorption": {"log10_prefactor_per_second_at_250_C": 12.8, "arrhenius_activation_energy_eV_at_250_C": {"optB88-vdW": 0.02, "HSE06-D3(BJ)": 0.0, "ωB97M-V": 0.01}, "log10_rate_constant_per_second": {"r²SCAN+rVV10": ["at once", 13.0, 12.9, 12.9], "rev-vdW-DF2": ["at once", 13.0, 12.9, 12.9], "optB88-vdW": [12.6, 12.7, 12.7, 12.7], "HSE06-D3(BJ)": [12.8, 12.8, 12.8, 12.8], "ωB97M-V": [12.7, 12.8, 12.8, 12.8], "spread": [null, 0.3, 0.2, 0.2]}}, "log10_share_of_sites_taken_if_it_did_not_react": {"r²SCAN+rVV10": [-7.7, -7.8, -7.8, -7.8], "rev-vdW-DF2": [-7.7, -7.8, -7.8, -7.8], "optB88-vdW": [-7.4, -7.5, -7.5, -7.6], "HSE06-D3(BJ)": [-7.5, -7.6, -7.6, -7.6], "ωB97M-V": [-7.5, -7.6, -7.6, -7.6], "spread": [0.3, 0.3, 0.3, 0.2]}}, "reactions": [{"equation": "Ru(C₅H₅)(CO)₂* + H₂ → RuH(C₅H₅)(CO)₂* + H*, with that H on an atom that held the fragment", "vibrations": "calculated", "over_its_transition_state_from_the_bound_molecule": {"log10_prefactor_per_second_at_250_C": 11.4, "arrhenius_activation_energy_eV_at_250_C": {"r²SCAN+rVV10": 1.45, "rev-vdW-DF2": 1.42, "optB88-vdW": 1.44, "HSE06-D3(BJ)": 1.48, "ωB97M-V": 1.45}, "log10_rate_constant_per_second": {"r²SCAN+rVV10": [-5.8, -2.5, -0.3, 1.3], "rev-vdW-DF2": [-5.5, -2.2, 0.0, 1.5], "optB88-vdW": [-5.7, -2.4, -0.2, 1.4], "HSE06-D3(BJ)": [-6.2, -2.8, -0.5, 1.1], "ωB97M-V": [-5.9, -2.6, -0.3, 1.3], "spread": [0.7, 0.6, 0.5, 0.4]}}, "log10_reverse_rate_constant_per_second": {"r²SCAN+rVV10": [-10.3, -5.7, -2.5, -0.2], "rev-vdW-DF2": [-8.0, -3.8, -1.0, 1.1], "optB88-vdW": [-7.4, -3.4, -0.6, 1.5], "HSE06-D3(BJ)": [-11.5, -6.6, -3.3, -0.9], "ωB97M-V": [-11.6, -6.7, -3.3, -0.9], "spread": [4.2, 3.3, 2.7, 2.4]}, "log10_chance_that_a_colliding_molecule_reacts_before_it_leaves": {"r²SCAN+rVV10": [-18.8, -15.5, -13.2, -11.8], "rev-vdW-DF2": [-18.5, -15.2, -13.0, -12.5], "optB88-vdW": [-18.3, -15.1, -13.0, -12.8], "HSE06-D3(BJ)": [-19.0, -15.6, -13.3, -11.7], "ωB97M-V": [-18.6, -15.3, -13.1, -11.5], "spread": [0.7, 0.5, 0.3, 1.3]}, "log10_rate_per_site_per_second_if_it_were_the_only_reaction": {"r²SCAN+rVV10": [-13.5, -10.3, -8.1, -6.6], "rev-vdW-DF2": [-13.2, -10.0, -7.9, -7.4], "optB88-vdW": [-13.1, -9.9, -7.8, -7.6], "HSE06-D3(BJ)": [-13.7, -10.4, -8.2, -6.6], "ωB97M-V": [-13.4, -10.1, -7.9, -6.4], "spread": [0.6, 0.5, 0.4, 1.2]}}, {"equation": "Ru(C₅H₅)(CO)₂* + H₂ → RuH(CO)₂* + CpH", "vibrations": "calculated and estimated", "over_its_transition_state_from_the_bound_molecule": {"log10_prefactor_per_second_at_250_C": 10.4, "log10_rate_constant_per_second": {"r²SCAN+rVV10": [-12.1, -7.8, -4.9, -2.8], "rev-vdW-DF2": [-13.2, -8.7, -5.6, -3.4], "optB88-vdW": [-13.1, -8.6, -5.6, -3.4], "HSE06-D3(BJ)": [-13.6, -9.0, -5.9, -3.7], "ωB97M-V": [-16.6, -11.5, -8.0, -5.4], "spread": [4.5, 3.7, 3.1, 2.6]}}, "log10_rate_per_site_per_second_if_it_were_the_only_reaction": {"r²SCAN+rVV10": [-19.9, -15.6, -12.7, -10.6], "rev-vdW-DF2": [-20.9, -16.5, -13.4, -11.2], "optB88-vdW": [-20.5, -16.1, -13.1, -10.9], "HSE06-D3(BJ)": [-21.2, -16.6, -13.6, -11.3], "ωB97M-V": [-24.1, -19.0, -15.6, -13.0], "spread": [4.2, 3.4, 2.9, 2.4]}}]}, "notes_on_the_results": {"doubts": ["The crystal's own narrow channels run straight through the slab, to its held back. Its lowest empty level lies at its back.", "The fragment is taken as given. By r²SCAN+rVV10 at 250 °C and 10 Pa it forms at 10^-7.2 s⁻¹ for each site.", "D3's coefficients for Ru switch near these structures, by a step of about 0.10 eV for each such atom, so HSE06-D3(BJ)'s values are less sure."]}, "run_times": ["r²SCAN+rVV10 relaxation, with the learned potential PET-MAD choosing the steps, 13 runs (155 to 166 atoms): 84 to 495 s each on 16 vCPUs (AMD EPYC, Intel Xeon).", "r²SCAN+rVV10 single point, with a search for lower electronic states, 28 runs (155 to 166 atoms): 78 to 724 s each on 16 vCPUs (AMD EPYC, Intel Xeon).", "r²SCAN+rVV10 relaxation of a molecule in the DFT code, with the learned potential PET-MAD choosing the steps, 3 runs (2 to 11 atoms): 13 to 59 s each on 8 vCPUs (AMD EPYC, Intel Xeon).", "r²SCAN+rVV10 single point of a molecule in the DFT code, with a search for lower electronic states, 3 runs (2 to 11 atoms): 18 to 115 s each on 8 vCPUs (AMD EPYC, Intel Xeon).", "search for the step's paths with the learned potential PET-MAD and D3(BJ), 2 runs (166 atoms): 5,651 to 6,332 s each on 16 vCPUs (AMD EPYC).", "first guesses at the step's saddles with the learned potential PET-MAD and D3(BJ), 2 runs (166 atoms): 543 to 582 s each on 16 vCPUs (Intel Xeon).", "searches for saddles and their ends with a learned potential, and not DFT, 6 runs (166 atoms): 12 to 518 s each on one shared H100.", "turning groups about their bonds, with no energies, 2 runs: 3 to 4 s each on 4 vCPUs (AMD EPYC, Intel Xeon).", "checks of the proposed structures with the learned potential PET-MAD and D3(BJ), 2 runs (166 atoms): 366 to 1,258 s each on 8 vCPUs (AMD EPYC).", "r²SCAN+rVV10 search for saddles and their ends in the DFT code, with the learned potential PET-MAD choosing the steps, 3 runs (166 atoms): 1,354 to 2,206 s each on 32 vCPUs (AMD EPYC, Intel Xeon).", "anneals by molecular dynamics, and relaxations with a learned potential, and not DFT, 3 runs (155 to 166 atoms): 31 to 54 s each on one shared H100.", "rev-vdW-DF2 single point, with a search for lower electronic states, 4 runs (155 to 166 atoms): 58 to 133 s each on 16 vCPUs (AMD EPYC, Intel Xeon).", "optB88-vdW single point, with a search for lower electronic states, 4 runs (155 to 166 atoms): 87 to 159 s each on 16 vCPUs (AMD EPYC, Intel Xeon).", "HSE06-D3(BJ) single point, with a search for lower electronic states, 4 runs (155 to 166 atoms): 190 to 805 s each on 16 vCPUs (AMD EPYC, Intel Xeon).", "ωB97M-V single point, with a search for lower electronic states, 4 runs (155 to 166 atoms): 846 to 4,197 s each on 16 vCPUs (AMD EPYC, Intel Xeon).", "rev-vdW-DF2 single point of a molecule in the DFT code, with a search for lower electronic states, 3 runs (2 to 11 atoms): 10 to 54 s each on 8 vCPUs (AMD EPYC, Intel Xeon).", "optB88-vdW single point of a molecule in the DFT code, with a search for lower electronic states, 3 runs (2 to 11 atoms): 10 to 54 s each on 8 vCPUs (AMD EPYC, Intel Xeon).", "HSE06-D3(BJ) single point of a molecule in the DFT code, with a search for lower electronic states, 3 runs (2 to 11 atoms): 9 to 60 s each on 8 vCPUs (AMD EPYC, Intel Xeon).", "ωB97M-V single point of a molecule in the DFT code, with a search for lower electronic states, 3 runs (2 to 11 atoms): 25 to 134 s each on 8 vCPUs (AMD EPYC, Intel Xeon).", "rev-vdW-DF2 single points on 3 structures in the DFT code, with a search for lower electronic states (166 atoms): 321 s on 16 vCPUs (Intel Xeon).", "optB88-vdW single points on 3 structures in the DFT code, with a search for lower electronic states (166 atoms): 670 s on 16 vCPUs (Intel Xeon).", "HSE06-D3(BJ) single points on 3 structures in the DFT code, with a search for lower electronic states (166 atoms): 1,145 s on 16 vCPUs (Intel Xeon).", "a run of the DFT code that needed more memory (166 atoms): 3,623 s on 16 vCPUs (AMD EPYC).", "ωB97M-V single points on 3 structures in the DFT code, with a search for lower electronic states (166 atoms): 1,800 s on 32 vCPUs (AMD EPYC).", "r²SCAN+rVV10 search for saddles and their ends in the DFT code, with the learned potential PET-MAD choosing the steps, 4 runs (166 atoms): 1,356 to 6,223 s each on 16 vCPUs (AMD EPYC, Intel Xeon).", "rev-vdW-DF2 single points on 7 structures in the DFT code, with a search for lower electronic states (166 atoms): 385 s on 16 vCPUs (AMD EPYC).", "optB88-vdW single points on 7 structures in the DFT code, with a search for lower electronic states (166 atoms): 973 s on 16 vCPUs (Intel Xeon).", "HSE06-D3(BJ) single points on 7 structures in the DFT code, with a search for lower electronic states (166 atoms): 1,899 s on 16 vCPUs (AMD EPYC).", "ωB97M-V single points on 7 structures in the DFT code, with a search for lower electronic states (166 atoms): 8,438 s on 16 vCPUs (AMD EPYC).", "rev-vdW-DF2 single points on 4 structures in the DFT code, with a search for lower electronic states (166 atoms): 582 s on 16 vCPUs (Intel Xeon).", "optB88-vdW single points on 4 structures in the DFT code, with a search for lower electronic states (166 atoms): 452 s on 16 vCPUs (Intel Xeon).", "HSE06-D3(BJ) single points on 4 structures in the DFT code, with a search for lower electronic states (166 atoms): 2,514 s on 16 vCPUs (Intel Xeon).", "ωB97M-V single points on 4 structures in the DFT code, with a search for lower electronic states (166 atoms): 11,715 s on 16 vCPUs (Intel Xeon).", "r²SCAN+rVV10 force constants by finite differences in the DFT code, 5 runs (164 to 166 atoms): 279 to 632 s each on 16 vCPUs (AMD EPYC, Intel Xeon).", "r²SCAN+rVV10 force constants by finite differences in the DFT code (2 atoms): 25 s on 8 vCPUs (AMD EPYC)."]}